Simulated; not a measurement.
{"formula": "C8H7Co2O6P", "space_group": "Cc", "property": "magnetic ground state among collinear orders", "method": {"name": "r²SCAN+rVV10", "program": "dft", "known_error": "On insulators without a U in our tests, it told rightly whether a magnet has a net moment or is an antiferromagnet in 124 of 135, missed measured ordered moments by 0.4 μB on average, and gave an order to 9 of 22 that really have none. Its competing phases and elements may have used one too. Put on one zero, their energies agreed within 0.13 meV per atom in nine of ten, but about one magnetic run in fifty ended in another state."}, "notes": ["The moments are spins alone, and a site's is that within a sphere whose radius is about 0.4 of its atom's shortest bond.", "A label such as Co1 counts that element's sites, in the structure's order.", "Without a U, the gap in r²SCAN+rVV10 of a compound with moments on an open d shell can be several times too narrow."], "caution": "Some of these results are doubtful; see the notes after them.", "structure": {"cell": {"a": 7.314, "b": 23.759, "c": 5.302, "beta": 93.14}, "sites": [["Co", "4a", 0, 0.008, 0], ["Co", "4a", 0.091, 0.4642, 0.3916], ["H", "4a", 0.1438, 0.3351, 0.9332], ["H", "4a", 0.1722, 0.2732, 0.559], ["H", "4a", 0.2525, 0.2003, 0.1148], ["H", "4a", 0.2678, 0.1209, 0.708], ["H", "4a", 0.265, 0.4395, 0.7783], ["H", "4a", 0.3888, 0.1627, 0.4988], ["H", "4a", 0.4809, 0.2566, 0.3994], ["C", "4a", 0.1042, 0.1575, 0.3948], ["C", "4a", 0.1181, 0.1928, 0.1856], ["C", "4a", 0.2773, 0.1325, 0.5105], ["C", "4a", 0.2762, 0.3262, 0.8619], ["C", "4a", 0.2925, 0.2916, 0.6548], ["C", "4a", 0.3883, 0.3944, 0.1823], ["C", "4a", 0.4282, 0.3528, 0.9813], ["C", "4a", 0.4651, 0.2824, 0.5653], ["P", "4a", 0.3428, 0.0698, 0.3421], ["O", "4a", 0.0137, 0.0692, 0.7416], ["O", "4a", 0.1637, 0.0361, 0.2821], ["O", "4a", 0.2337, 0.3948, 0.2719], ["O", "4a", 0.2797, 0.4777, 0.7193], ["O", "4a", 0.4333, 0.0861, 0.1024], ["O", "4a", 0.4681, 0.035, 0.5263]], "relaxed_in": "r²SCAN+rVV10", "starting_structure": "a measured one from the Crystallography Open Database"}, "values": {"magnetic_order": "ferrimagnetic", "kind_of_order_is_decided_in_this_method": true, "net_moment_μB_per_formula_unit": 0.0, "site_moments_μB": {"Co1": 2.51, "Co2": -2.57, "O1": 0.05, "O2": 0.08, "O5": -0.03, "O6": -0.06}, "list_of_orders": [{"order": "spins opposed in none of the Co1–Co1 pairs at 2.68 Å, all of the Co1–Co2 pairs at 3.07 Å, all at 3.87 Å, all at 4.40 Å, all at 4.45 Å and none at 11.05 Å", "energy_meV_per_magnetic_atom": -16.7}, {"order": "the ground state's order (spins opposed in none of the Co1–Co1 pairs at 2.68 Å, all of the Co1–Co2 pairs at 3.07 Å, all at 3.87 Å, all at 4.40 Å, all at 4.45 Å and all at 11.05 Å)", "energy_meV_per_magnetic_atom": -16.7}, {"order": "spins opposed in none of the Co1–Co1 pairs at 2.68 Å, all of the Co1–Co2 pairs at 3.07 Å, all at 3.87 Å, all at 4.40 Å, none at 4.45 Å and half at 11.05 Å", "energy_meV_per_magnetic_atom": -15.1}, {"order": "parallel spins", "energy_meV_per_magnetic_atom": 0}]}, "ground_state": {"method": "r²SCAN+rVV10", "program": "dft", "energy_above_hull_meV_per_atom": 150}, "notes_on_the_results": {"notes": ["By their coarse meshes of k-points, the list's energies can be several meV off.", "Spins are parallel out to 2.68 Å, and opposed in all of the Co1–Co2 pairs at 3.09 Å and in none of the Co2–Co2 pairs at 3.15 Å. The pairs that O bridges at over 140° are Co–O–Co at 4.40 Å (166°), all opposed.", "This is the lowest state found from 14 collinear starts. The list's distances and energies, per Co, are from rougher runs with fewer k-points, on the structure relaxed from parallel spins. With the two compared states relaxed and with the full k-points, this state lies 17.5 meV per Co below parallel spins. The list leaves out further states, from −7.8 up."]}}